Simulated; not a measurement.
{"formula": "La2NBr2F", "space_group": "Ibam", "property": "point defect", "of": {"defect": "N vacancy"}, "method": {"name": "r²SCAN supercell at one k-point, searched from several starting structures in PBEsol, corrected for its size, and set against HSE06's band edges", "program": "VASP 6.6.1, with our DFT code for the band edges and the permittivity, and pydefect 0.10.1 for the correction", "known_error": "Seven anion vacancies' levels were 0.6 eV from measured ones on average; formation energies were 0.5 eV off for Schottky and Frenkel pairs, nearly all in halides, and a like calculation of neutral oxygen vacancies was 0.8 eV off."}, "notes": ["Charges from +3 to +1 were calculated, in a supercell of 60 atoms whose images lie 12.0 Å apart. There, at one mean-value k-point, away from Γ, VASP relaxed six defect structures with PBEsol, and then, with r²SCAN, the best at each charge that the defect held. A relaxation stops, often at its first step in the second functional, once it is predicted to gain under 4 meV more in the first or 8 meV in the second, and that gain is counted. One that runs out of steps may have up to 50 meV left. The size correction (after Kumagai and Oba) uses a static permittivity of 12.2 to 18.1 by axis.", "The remaining notes are on the crystal's structure and ground state.", "The gap of a halide in r²SCAN is typically 25 to 35% too narrow, by our tests."], "caution": "Some of these results are doubtful; see the notes after them.", "structure": {"cell": {"a": 6.016, "b": 14.862, "c": 5.983}, "sites": [["La", "8j", 0.2154, 0.0838, 0], ["N", "4a", 0, 0, 0.25], ["Br", "8j", 0.2323, 0.3193, 0], ["F", "4b", 0.5, 0, 0.25]], "relaxed_in": "r²SCAN", "starting_structure": "a calculated one, made by putting other elements into a structure from the Materials Project or the Crystallography Open Database and relaxing it with the learned potential PET-OMat"}, "values": {"host_band_gap_eV": 3.76, "stable_charges": [3, 2, 1, 0], "further_charges_may_be_stable": true, "transition_levels": [{"charges": "+3/+2", "above_valence_band_eV": 1.43, "below_conduction_band_eV": 2.33}, {"charges": "+2/+1", "above_valence_band_eV": 2.48, "below_conduction_band_eV": 1.28}, {"charges": "+1/0", "above_valence_band_eV": null, "below_conduction_band_eV": null}], "formation_energy_with_fermi_level_at_valence_band_top_eV": {"+3": -6.99, "+2": -5.56, "+1": -3.08, "0": null}, "formation_energy_with_fermi_level_in_mid_gap_eV": -1.8, "growth_for_these_energies": {"favours_the_defect": "most", "chemical_potentials_from_elements_at_0_K_eV": {"N": -4.22}, "in_equilibrium_with": ["solid LaBr (structure by analogy)", "solid LaBrF₂ from our own calculations"]}, "opposite_growth": {"chemical_potentials_from_elements_at_0_K_eV": {"N": -1.03}, "in_equilibrium_with": ["N₂ gas at 1000 K and 1 bar"], "adds_to_formation_energy_eV": 3.19}, "unpaired_electrons": {"+3": 0, "+2": 1, "+1": 0}, "capture_of_a_carrier": {"charge_before": 3, "captures": "electron", "zero_phonon_line_eV": 2.33, "relaxation_energy_eV": 0.85, "mean_phonon_energy_meV": 32, "huang_rhys_factor": 26.2, "classical_barrier_to_nonradiative_capture_eV": 0.65, "emission_peak_if_radiative_eV": 1.48, "emission_width_at_300_K_eV": 0.52}}, "ground_state": {"method": "r²SCAN", "program": "our DFT code", "energy_above_hull_meV_per_atom": 0, "magnetic_order": "none"}, "notes_on_the_results": {"notes": ["Aligned by the mean electrostatic potential, HSE06's valence-band top lies 0.42 eV below r²SCAN's, and its conduction-band bottom 0.27 eV above r²SCAN's, whose gap is 3.07 eV with the supercell's settings. Unless it is said below, a deep level stays put while those edges move, so its depth changes by that edge's shift.", "The level (+1/0) isn't settled: at a charge of 0, its electron might trap itself in so polar a crystal, and no distortion that would trap it was calculated. It isn't known whether the defect can turn negative.", "At a charge of +3, its 4 nearest La (at first 2.34 Å away) move about 0.35 Å outwards. At a charge of +2, with one unpaired electron and 87% of the atoms' spin on four La, its 4 nearest La (at first 2.34 Å away) move about 0.2 Å outwards. At a charge of +1, its 4 nearest La (at first 2.34 Å away) move about 0.15 Å outwards.", "At a charge of +3 the defect can capture an electron from the conduction-band bottom, which frees 2.33 eV. The atoms then move, by 3.6 amu^½ Å in mass-weighted distance, and give 0.85 eV to phonons, so the emission peaks at 1.48 eV. Of that relaxation, 0.30 eV is the correction for the cell's size, mostly for the ions' polarisation beyond it. The motion and its forces are only those within the cell. By the forces that set off that motion, the phonons' mean energy is 32 meV, and so the Huang–Rhys factor is 26. That makes the band 0.39 eV wide at half its height in the cold, and 0.52 eV at 300 K. The two states' parabolas cross 0.65 eV up, which is the classical barrier to capture without light. Any error in HSE06's gap passes into these energies. Stiff modes rule the phonons' mean energy, so the Huang–Rhys factor is a lower bound. In our tests in GaN, this method's emission peaks were 0.15 to 0.9 eV too low.", "Much of the conduction-band bottom lies on La, whose 4f levels r²SCAN misplaces, so the defect's levels are less sure than usual.", "These further numbers aren't settled. With a calculated band mass of 0.68 free-electron masses, a hydrogen-like model would bind the electron at a charge of 0 by roughly 0.044 eV.", "With the Fermi level at the valence-band top, F on N's site and a distant vacancy of F together cost 0.8 eV less, so there this vacancy may turn into such a pair.", "These numbers aren't settled, and are only for information. With the Fermi level at the valence-band top, the formation energy came out at 0.64 eV or less at a charge of 0. A bound isn't a run's energy, but that of the next charge with a weakly bound carrier added.", "Br₂, F₂ and N₂ are taken as no richer than at 1000 K and 1 bar, and all else is at 0 K. With the Fermi level less than 3.08 eV above the valence-band top its energy is below zero, so it would form until it had pushed the Fermi level back.", "HSE06 often makes so wide a gap too narrow, by a few tenths of an eV or, in the widest, by over 2 eV, so levels may lie further from one edge or both than is given, and one just inside the true gap may be missed. The edges' error also passes into the formation energies of charged states, and of those with a shallow or localised carrier."]}, "run_times": {"this_property": ["Our DFT code, r²SCAN single point (12 atoms, 32 k-points): 9 s on 4 vCPUs (Intel Xeon).", "Our DFT code, HSE06 single point with band energies (12 atoms, 32 k-points, bands at 1 k-point): 82 s on 16 vCPUs (Intel Xeon).", "Our DFT code, r²SCAN single point with band energies (12 atoms, 64 k-points, bands at 4 k-points): 17 s on 4 vCPUs (Intel Xeon).", "Our DFT code, r²SCAN DFPT Γ-point phonons, permittivity and Born charges with their ground state (12 atoms, 32 k-points, further k-points of its own for the field's response): 37 s on 16 vCPUs (Intel Xeon).", "pydefect, finite-size charge corrections, 11 runs: 2 to 3 s each on 4 vCPUs (AMD EPYC), summing to 29 s.", "Its runs, timed or not, include those on the perfect crystal, and any on an element, but not those behind its hull of competing phases."]}}